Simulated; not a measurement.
{"what": "Modifying a surface, as before an etch: OH replaced by Br, on hydroxylated monoclinic HfO₂(001), with 7.6 bridging OH per nm²", "coverage": "4 exchanges in the cell, which is 3.8 per nm², or 1 for each (1×1) cell of the unreconstructed face", "series": "The coverage changes, through 1, 2, 4, 6 and 8 in the cell.", "method": "Plane-wave PAW DFT in our DFT code, with a smooth cutoff centred on 570 eV, a Γ-centred 2×2 mesh, a dipole correction, and Gaussian smearing of 0.02 eV, extrapolated to zero. Slabs and gases were relaxed in r²SCAN+rVV10. RPBE, rev-vdW-DF2 and HSE06 are single points on the r²SCAN+rVV10 structures and lattice, and of those only rev-vdW-DF2 has dispersion. The cell keeps the untreated lattice, so a modified layer can be strained. Energies have no zero-point, thermal or spin–orbit terms, and none is a barrier. Each slab's energy had a search for lower electronic states, spin-polarised ones included (a lighter one in HSE06). Each gas is the lowest of a few shapes, in each functional's own lowest spin, which needn't be the measured ground state.", "starting_surface": "Hf₃₂H₁₆O₇₂, over 105.5 Å². The slab was cut from the bulk crystal, with 4 trilayers, of which the lowest is held. Water was split on it, at places that were sought with the learned potential PET-MAD and ranked in r²SCAN+rVV10. Its back has the same ending, which is held too.", "search": "Basin hopping with short anneals, on the learned potentials PET-MAD-XS and PET-MAD-S (1.6), which have no spin, tried 8,516 structures, with the added atoms on the surface, in its bonds and beneath it. The lowest structures on like materials, from other starting surfaces and with other added elements were also tried here, first on a learned potential. The surface's own atoms could move, but none was added or lost beyond the exchange, which fixes only the net composition. A structure didn't count if a molecule had come off (but for a hydride that hydrogen bonds hold), if two like added atoms had bonded, if one lay among the held atoms, or if it stood over 6 Å above the starting top. DFT calculated 18 of them and relaxed 15, with PET-MAD-S choosing the optimiser's steps. The lowest in this cell needn't be the real surface's form, nor one that it can reach.", "known_errors": "This surface's values haven't been checked against measurements. On elemental metals, r²SCAN+rVV10 overbound 14 measured adatoms by a mean 12% of their bonds (0.41 eV), and RPBE erred by 5%. Against nine measured enthalpies of reactions among main-group gases, the bare electronic energies were off by a mean 2% (0.16 eV) in r²SCAN+rVV10, 8% in RPBE, 5% in rev-vdW-DF2 and 2% in HSE06. Against four of tungsten's fluorides, which also lack spin–orbit coupling, r²SCAN+rVV10 overbound by a mean 7% (0.9 eV). Removal energies haven't been checked against measurements, and aren't etch rates. They can jump by several eV between coverages, with how well the hole heals. Of about 1,600 whose remaining atoms another calculation also reached, a fifth were over 10% lower with the rest in its lowest known form. RPBE's removal energies can be far below the others'. In one test each on Si, TiN and HfO₂, relaxing the slabs in RPBE at its own volume raised them by 1, 5 and 19% (up to 0.65 eV), which closed under a fifth of that difference. A second search, twice as hard and from another seed, ended over 0.05 eV a cell above or below the first in 3 of 78 plain overlayers, and in 33 of 76 rebuilt layers. Those 33 differed by a median 3% of the mean reaction energy (0.04 eV), and four by over 10%. On the same structures and one k-point, VASP differed from our DFT code by a mean 0.7% in both 173 reaction energies (0.01 eV) and 100 removal energies (0.03 eV).", "lowest_structure_in_r²SCAN+rVV10": "The added atoms lie on the surface, and break none of its back bonds.", "reaction_energies_eV (negative is downhill)": [{"reaction": "OH(surface) + HBr(g) → Br(surface) + H₂O(g)", "mean_from_the_starting_surface": {"r²SCAN+rVV10": -0.01, "RPBE": -0.03, "rev-vdW-DF2": -0.01, "HSE06": 0.0}, "methods_on_its_sign": "too near zero to tell", "mean_from_2_to_4_in_the_cell": {"r²SCAN+rVV10": 0.01, "RPBE": 0.14, "rev-vdW-DF2": 0.03, "HSE06": 0.11}}, {"reaction": "OH(surface) + 1/2 Br₂(g) → Br(surface) + 1/2 O₂(g) + 1/2 H₂(g)", "mean_from_the_starting_surface": {"r²SCAN+rVV10": 1.95, "RPBE": 1.86, "rev-vdW-DF2": 1.98, "HSE06": 2.08}, "methods_on_its_sign": "they agree"}], "the_modified_layer": {"about": "All in r²SCAN+rVV10, as means over each group. For the surface's own atoms, two numbers are the values before and after the modification. Bonds are judged by distance. A back bond joins two of the starting surface's atoms, other than H and terminal groups, and counts as broken once it's 25% longer or another atom has gone into it. ICOHP (more negative for a stronger covalent bond, and not a bond energy) and the bond order ICOBI come from our DFT code's own, still provisional projection, and compare only between bonds of the same elements. Bader's charges are left out where their basins are in doubt. Löwdin's depend on the projection, and show only trends.", "added_atoms": [{"atoms": "2 Br, bonded to 1 Hf", "height_over_those_Å": 2.47, "Bader_charge_e": -0.67, "Löwdin_charge_e": -0.4, "Br–Hf": {"length_Å": 2.697, "ICOHP_eV": -3.51, "ICOBI": 0.64}}, {"atoms": "2 Br, bonded to 2 Hf", "height_over_those_Å": 1.94, "Bader_charge_e": -0.66, "Löwdin_charge_e": -0.25, "Br–Hf": {"length_Å": 2.734, "ICOHP_eV": -3.21, "ICOBI": 0.52}}], "lowest_and_highest_added_atom_over_the_starting_top_Å": [0.06, 0.91], "mean_distance_to_the_nearest_like_added_atom_Å": {"Br": 4.9}, "the_surface's_atoms": [{"atoms": "6 Hf, bonded to 1 Br of the added atoms", "rise_Å": -0.01, "Bader_charge_e": [2.7, 2.64], "change_of_Löwdin_charge_e": -0.09, "back_bonds_an_atom": {"before": 6.3, "kept": 5.0, "lost_in_the_exchange": 1.3}, "kept_back_bonds": {"to": "O", "length_Å": [2.129, 2.093], "ICOHP_eV": [-4.62, -5.2], "ICOBI": [0.558, 0.647]}}], "broken_back_bonds_in_the_cell": 0}, "levels_eV": {"about": "The edges are the highest filled and lowest empty levels on the mesh, from the vacuum over the top face. The whole slab's are often states of its untreated back, so the upper half's take only levels with a third or more of their weight above about the starting slab's middle, and can jump by 1 eV or more as a level crosses that share. They are a thin slab's, which may be surface states, and aren't the bulk's ionisation energy or electron affinity.", "edges": {"r²SCAN+rVV10": {"before": {"whole_slab": [-7.09, -2.26], "upper_half": [-7.09, -2.26]}, "after": {"whole_slab": [-7.39, -3.37], "upper_half": [-7.39, -3.37]}}, "HSE06": {"before": {"whole_slab": [-7.82, -1.85], "upper_half": [-7.85, -1.85]}, "after": {"whole_slab": [-7.91, -2.97], "upper_half": [-7.91, -2.97]}}}, "rise_of_the_vacuum_level_over_the_held_atoms'_potential": {"r²SCAN+rVV10": 1.08, "RPBE": 1.08, "rev-vdW-DF2": 1.0, "HSE06": 1.08}}, "other_structures": {"others_that_r²SCAN+rVV10_relaxed_to_within_0.01_to_0.2_eV_a_cell": 5, "some_with_other_sites_or_bonds (which needn't be the next lowest)": [{"r²SCAN+rVV10_energy_above_this_one_eV_a_cell": 0.06, "added_atoms": "4 Br bonded to 1 Hf. Broken bonds of the surface's own: 0."}, {"r²SCAN+rVV10_energy_above_this_one_eV_a_cell": 0.11, "added_atoms": "3 Br bonded to 2 Hf; 1 Br bonded to 1 Hf. Broken bonds of the surface's own: 0."}, {"r²SCAN+rVV10_energy_above_this_one_eV_a_cell": 0.26, "added_atoms": "2 Br bonded to 1 Hf; 2 Br bonded to 2 Hf. Broken bonds of the surface's own: 2."}]}, "structure": {"about": "Relaxed in r²SCAN+rVV10, in Cartesian Å, and without its 76 deepest atoms.", "cell": [[10.179, 0.0, 0.0], [0.0, 10.368, 0.0], [0.0, 0.0, 31.0]], "added": ["Br 4.68 6.30 14.39", "Br 9.77 6.31 14.39", "Br 2.83 1.85 13.53", "Br 7.92 1.85 13.53"], "others": ["H 3.47 8.33 13.57", "H 8.56 8.33 13.57", "H 6.96 6.16 13.50", "H 1.87 6.16 13.50", "O 8.08 8.91 12.96", "O 2.99 8.91 12.96", "O 7.35 6.27 12.62", "O 2.26 6.27 12.61", "O 0.41 4.14 12.26", "O 5.50 4.14 12.26", "O 5.63 9.49 12.10", "O 0.54 9.49 12.10", "Hf 9.14 5.43 11.92", "Hf 4.05 5.43 11.91", "Hf 9.05 0.01 11.81", "Hf 3.96 0.01 11.81", "Hf 6.78 7.99 11.47", "Hf 1.69 7.99 11.47", "Hf 6.60 2.83 11.38", "Hf 1.51 2.83 11.38", "O 5.06 1.60 11.11", "O 10.15 1.60 11.11", "O 5.08 6.86 11.10", "O 10.17 6.86 11.10", "O 8.26 3.93 10.62", "O 3.17 3.93 10.62", "O 8.32 9.10 10.40", "O 3.23 9.10 10.40", "O 7.79 1.22 10.27", "O 2.70 1.22 10.27", "O 7.87 6.47 10.18", "O 2.78 6.47 10.18", "O 5.94 3.49 9.54", "O 0.86 3.49 9.54", "O 6.01 8.64 9.54", "O 0.92 8.64 9.54"]}, "second_search": {"method": "A random sample of series was searched again, twice as hard and from another seed, with the same DFT. The rest of this record is the first search's.", "lowest_structure_in_r²SCAN+rVV10": "The added atoms lie on the surface, and break none of its back bonds.", "mean_energy_of OH(surface) + HBr(g) → Br(surface) + H₂O(g), eV": {"r²SCAN+rVV10": -0.01, "RPBE": -0.03, "rev-vdW-DF2": -0.01}, "rise_of_the_vacuum_level_eV": {"r²SCAN+rVV10": 1.08, "RPBE": 1.09, "rev-vdW-DF2": 1.0}}, "run_times": ["r²SCAN+rVV10 relaxation of the starting surface in our DFT code, with other functionals' single points (120 atoms): 681 s on 16 vCPUs (AMD EPYC).", "r²SCAN+rVV10 relaxations of a gas in our DFT code, with other functionals' single points, 5 runs (2 to 3 atoms): 29 to 800 s each on 8 vCPUs (AMD EPYC).", "relaxations with the treatment undone, on the learned potential PET-MAD-S (1.6): 178 s on 16 vCPUs (AMD EPYC).", "HSE06 single points in our DFT code, from r²SCAN+rVV10's states (120 atoms): 62 s on one H200.", "basin hopping on the learned potentials PET-MAD-XS and PET-MAD-S (1.6), 4 runs (116 atoms): 902 to 3,191 s each on 16 vCPUs (AMD EPYC).", "r²SCAN+rVV10 relaxations of a coverage's candidates in our DFT code, with other functionals' single points, 3 runs (116 atoms): 1,345 to 7,634 s each on 16 vCPUs (AMD EPYC, AMD EPYC 9755).", "relaxations with a learned potential, and not DFT, 2 runs (116 atoms): 2 s each on one shared H100.", "a look for atoms to remove, on the learned potential PET-MAD-S (1.6): 2 s on 16 vCPUs (AMD EPYC).", "HSE06 single points in our DFT code, from r²SCAN+rVV10's states (116 atoms): 2,032 s on 32 vCPUs (AMD EPYC 9755)."]}